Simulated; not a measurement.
{"formula": "C14H18BrF2NO3", "space_group": "P2_1", "property": "band gap", "method": {"name": "HSE06, without phonons or spin–orbit coupling, but for the values that name the coupling", "program": "dft", "known_error": "In our tests on crystals of molecules or rare-gas atoms, HSE06's gap was 2 to 4.6 eV narrower than our G₀W₀'s and 3.8 narrower than one measured band gap, though 0.3 above one edge of absorption."}, "notes": ["Coordinates of k are in the reciprocal axes of the conventional cell."], "structure": {"cell": {"a": 5.047, "b": 9.771, "c": 15.426, "beta": 95.67}, "sites": [["C", "2a", 0.0184, 0, 0.1106], ["C", "2a", 0.0259, 0.3605, 0.8848], ["C", "2a", 0.0254, 0.3563, 0.4284], ["C", "2a", 0.1287, 0.8484, 0.492], ["C", "2a", 0.1317, 0.8913, 0.7249], ["C", "2a", 0.0954, 0.5901, 0.835], ["C", "2a", 0.1833, 0.3062, 0.8238], ["C", "2a", 0.1782, 0.2244, 0.4172], ["C", "2a", 0.1994, 0.4839, 0.4338], ["C", "2a", 0.2589, 0.5386, 0.7752], ["C", "2a", 0.3011, 0.3986, 0.77], ["C", "2a", 0.3592, 0.9514, 0.8673], ["C", "2a", 0.4141, 0.104, 0.8699], ["C", "2a", 0.4366, 0.3755, 0.0716], ["H", "2a", 0.0092, 0.334, 0.5664], ["H", "2a", 0.0395, 0.1391, 0.4056], ["H", "2a", 0.0538, 0.6985, 0.839], ["H", "2a", 0.0725, 0.5742, 0.4249], ["H", "2a", 0.1596, 0.9349, 0.8869], ["H", "2a", 0.2398, 0.9427, 0.485], ["H", "2a", 0.2685, 0.7632, 0.498], ["H", "2a", 0.236, 0.3937, 0.0898], ["H", "2a", 0.3018, 0.2314, 0.3633], ["H", "2a", 0.306, 0.2032, 0.477], ["H", "2a", 0.3076, 0.4892, 0.4987], ["H", "2a", 0.3425, 0.4847, 0.3856], ["H", "2a", 0.3524, 0.608, 0.7327], ["H", "2a", 0.4186, 0.1432, 0.9364], ["H", "2a", 0.3959, 0.6262, 0.156], ["H", "2a", 0.4472, 0.4093, 0.0047], ["H", "2a", 0.4743, 0.2656, 0.0752], ["H", "2a", 0.5352, 0.9012, 0.7525], ["O", "2a", 0.0931, 0.3962, 0.2516], ["O", "2a", 0.1895, 0.8698, 0.6427], ["O", "2a", 0.2006, 0.1689, 0.8156], ["N", "2a", 0.3583, 0.9008, 0.7788], ["Br", "2a", 0.4807, 0.8282, 0.3126], ["F", "2a", 0.0837, 0.7767, 0.0602], ["F", "2a", 0.1744, 0.0457, 0.0511]], "relaxed_in": "r²SCAN+rVV10", "starting_structure": "a measured one from the Crystallography Open Database"}, "values": {"band_gap_eV": 5.3, "gap_type": "indirect", "valence_top_at": "zone-boundary point k = (0.5, 0, −0.5)", "conduction_bottom_at": "Γ", "least_direct_gap_eV": 5.39, "least_direct_gap_at": "zone-boundary point k = (0.5, 0, −0.5)", "band_gap_with_spin_orbit_eV": 5.3}, "ground_state": {"method": "r²SCAN+rVV10", "program": "dft", "energy_above_hull_meV_per_atom": 236, "band_gap_eV": 4.46, "magnetic_order": "none"}, "notes_on_the_results": {"notes": ["Spin–orbit coupling doesn't change the gap in r²SCAN on this structure, and so is taken not to change HSE06's."]}, "run_times": {"this_property": ["HSE06 single point with band energies (78 atoms, 6 k-points, bands at 6 k-points): 37 s on 16 vCPUs (AMD EPYC).", "r²SCAN single point, 2 runs (78 atoms): 23 s (16 k-points) and 52 s (48 k-points) on 16 vCPUs (Intel Xeon).", "r²SCAN single point with band energies, 2 runs (78 atoms, 16 k-points): 19 s (bands at 15 k-points) and 30 s (bands at 44 k-points) on 16 vCPUs (AMD EPYC).", "r²SCAN+SOC single point with band energies (78 atoms, 16 k-points, with a search for the band edges over many further k-points): 2.4 min on 16 vCPUs (AMD EPYC).", "Together these used 81 vCPU-minutes.", "Of these, the runs added for a study of the band edges with spin–orbit coupling (methods run: r²SCAN, r²SCAN+SOC) used 71 vCPU-minutes.", "A calculation may also rest on runs that weren't added for it."]}}